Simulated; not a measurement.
{"formula": "LaCuO2", "space_group": "R-3m", "property": "a calculation that gave no result", "of": {"calculation": "band gap's change with temperature"}, "method": {"name": "the non-adiabatic theory of Allen, Heine and Cardona, with r²SCAN's electrons and harmonic phonons from displaced atoms in a supercell", "program": "VASP 6.6.1, and our DFT code for the ground state and the response to a field"}, "notes": ["The remaining notes are on the crystal's structure and ground state.", "r²SCAN binds monovalent Cu in oxides too weakly against divalent Cu and the metal, by about 0.1 eV for each Cu atom in our test against measurement. So it makes Cu₂O unstable against CuO and Cu, though the real one is stable.", "r²SCAN puts Cu's and Ag's filled d levels too high, so such a compound's gap is typically 0.8 to 1.5 eV too narrow, and can close."], "structure": {"cell": {"a": 3.853, "c": 16.889}, "sites": [["La", "3a", 0, 0, 0], ["Cu", "3b", 0, 0, 0.5], ["O", "6c", 0, 0, 0.3937]], "relaxed_in": "r²SCAN", "starting_structure": "a measured one from the Crystallography Open Database"}, "ground_state": {"method": "r²SCAN", "program": "our DFT code", "energy_above_hull_meV_per_atom": 19, "magnetic_order": "none"}, "notes_on_the_results": {"notes": ["In VASP's runs for the vibrations, its electrons didn't reach self-consistency within our tolerance and number of steps."]}, "run_times": {"this_calculation": ["Our DFT code, r²SCAN single point, 8 runs (4 atoms): from 5 s (196 k-points) to 9 s (675 k-points) on 4 vCPUs (AMD EPYC), summing to 58 s.", "Our DFT code, r²SCAN DFPT permittivity and Born charges with their ground state (4 atoms, 196 k-points, further k-points of its own for the field's response): 17 s on 4 vCPUs (AMD EPYC).", "The learned potential PET-MAD, relaxation, and quasi-harmonic phonons in supercells (4-atom unit cell): 72 s on 4 vCPUs (AMD EPYC).", "Our DFT code, r²SCAN single point with band energies, 7 runs (4 atoms, 196 k-points, bands at 37 k-points): 5 to 8 s each on 4 vCPUs (AMD EPYC), summing to 48 s.", "The learned potential PET-OMat, relaxation, and quasi-harmonic phonons in supercells (4-atom unit cell): 55 s on 4 vCPUs (AMD EPYC)."]}}